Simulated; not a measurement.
{"formula": "BaTiO3", "space_group": "P4mm", "property": "point defect", "of": {"defect": "Zr on Ba's site"}, "method": {"name": "HSE06 supercell at one k-point, with the atoms relaxed from where r²SCAN left them after a search in PBEsol, and corrected for its size, with r²SCAN's changes of energy in a larger supercell of 130 atoms", "program": "VASP 6.6.1, with our DFT code for the band gap and the permittivities, and pydefect 0.10.1 for the correction", "known_error": "Twelve levels of V to Ni in five semiconductors, none an oxide or halide, lay 0.2 eV too near the valence band on average and up to 0.75; those tests had no larger supercell, no relaxation in the hybrid and no 4d or 5d guest. This method failed a later check on impurities of many sorts, though it would have passed without the cases in Ge. It missed 11 of 52 measured levels, and we allowed at most a fifth. With each missed one put at a band edge, it was off by 17% of the gap on average, and a guess of mid-gap by 24%. That leaves out 54 more, which it hadn't settled or hadn't been run for. Of the 33 in hosts other than Ge it missed 2, and was off by 9%, against that guess's 24%."}, "notes": ["Charges from +2 to 0 were calculated, in a supercell of 60 atoms whose images lie 9.8 Å apart. There, at one mean-value k-point, away from Γ, VASP relaxed 14 defect structures with PBEsol, and then, with r²SCAN, the best at each charge that the defect held. A relaxation stops, often at its first step in the second functional, once it is predicted to gain under 4 meV more in the first or 8 meV in the second, and that gain is counted. One that runs out of steps may have up to 50 meV left. The size correction (after Kumagai and Oba) uses a static permittivity taken as 21 to over 200 by axis. In our DFT code's perturbation theory with r²SCAN a polar vibration is imaginary, at 129i cm⁻¹, so the crystal has no static permittivity of its own, and that vibration is taken as real and very soft.", "Where Zr has a partly filled d or f shell, its levels are less sure, since its starting structures and spins come from semilocal functionals, and a hybrid too can misplace such a shell.", "Each charge's spin was chosen at a k-point that splits degenerate levels, and in PBEsol unless another came close there, so a higher one may be the true one. Only the nearest neighbours are listed, so longer bonds may be left out.", "In such a compound of Ti, HSE06's gap may be too wide as well as too narrow, and the levels' depths err with it.", "The remaining notes are on the crystal's structure and ground state.", "The gap in r²SCAN is typically 20 to 30% too narrow, by our tests."], "caution": "Some of these results are doubtful; see the notes after them.", "values": {"host_band_gap_eV": 3.35, "stable_charges": [2, 1, 0], "further_charges_may_be_stable": true, "transition_levels": [{"charges": "+2/+1", "above_valence_band_eV": 3.26, "below_conduction_band_eV": 0.09}, {"charges": "+1/0", "above_valence_band_eV": null, "below_conduction_band_eV": null}]}, "structure": {"cell": {"a": 3.972, "c": 4.113}, "sites": [["Ba", "1a", 0, 0, 0], ["Ti", "1b", 0.5, 0.5, 0.4819], ["O", "1b", 0.5, 0.5, 0.0391], ["O", "2c", 0.5, 0, 0.5222]], "relaxed_in": "r²SCAN", "starting_structure": "a measured one from the Crystallography Open Database"}, "ground_state": {"method": "r²SCAN", "program": "our DFT code", "energy_above_hull_meV_per_atom": 0, "magnetic_order": "none"}, "notes_on_the_results": {"notes": ["By its imaginary polar vibration the perfect crystal would distort at 0 K, and these numbers are for the undistorted form.", "VASP then relaxed the perfect cell and two of the defect's structures in HSE06, on the same lattice. The perfect cell's atoms moved by up to 0.02 Å, which gained 0.09 eV, and the defect's structures were given the same moves beforehand. The valence-band top is the perfect cell's highest level, moved by r²SCAN's step from its k-point to the true top. The gap of 3.35 eV is HSE06's by our DFT code on r²SCAN's structure, plus the 0.04 eV by which relaxing widened it at the cell's k-point.", "With r²SCAN, VASP also relaxed the states that are stable or nearly so in a larger supercell, of 130 atoms whose images lie 12.6 Å apart, and corrected them likewise. That changed their energies by −0.06 eV at +2. HSE06 wasn't run in that cell, and its energies at those charges are given the same changes.", "As the Fermi level rises through the gap, the defect's charge goes from +2 to +1, then 0. (+2/+1) lies 3.26 eV above the valence-band top and 0.09 eV below the conduction-band bottom. (+1/0) isn't settled: at a charge of 0, a further electron may well be held like the one before it, but this method can't show by how much. It isn't known whether the defect can turn negative.", "Counting from the valence-band top, the study from r²SCAN's energies, in HSE06's gap of 3.31 eV on r²SCAN's structure, has (+2/+1) shallow, under 0.01 eV from the conduction-band bottom by a hydrogen-like model; (+1/0) shallow, under 0.01 eV from the conduction-band bottom by a hydrogen-like model.", "At a charge of +2, it has 8 O at 2.04 to 3.01 Å, where Ba had 12 O at 2.78 to 2.94 Å (of which 4 O are now 3.61 to 3.68 Å away), and lies 0.8 Å off the site. At a charge of +1, with one unpaired electron and 75% of the atoms' spin on one Ti, it has 6 O at 2.02 to 2.47 Å, where Ba had 12 O at 2.78 to 2.94 Å (of which 6 O are now 3.09 to 3.73 Å away), and lies 0.8 Å off the site.", "The defect's own relaxation in HSE06 gained 0.04 eV at +2 and 0.23 eV at +1.", "Another form of this crystal is 2 meV per atom lower, so this one may be unstable to a distortion that this supercell can't hold.", "The functionals r²SCAN, HSE06 and DD-RSH-CAM agree that this defect can turn positive (a donor level), and that it is stable at a charge of +2, +1 and 0. A level counts here however deep it is, and needn't dope the crystal. Further charges may be stable in each. The one level that can be compared is (+2/+1): r²SCAN, HSE06 and DD-RSH-CAM put it 100%, 97% and 77% of the way up their gaps, and differ by 23% of the gap. In r²SCAN it is taken as shallow, with a hydrogen-like model's depth. Levels that aren't settled in HSE06 or DD-RSH-CAM are left out of this comparison, and the functionals may differ more on those. These results aren't independent: each hybrid starts from r²SCAN's structures and spins and tries no other charge, and r²SCAN takes HSE06's band edges.", "Across a series of dopants on Ba's site in this crystal, r²SCAN, HSE06 and DD-RSH-CAM mostly agree on the trend of the levels that all three give as values. Among 9 dopants, 15 pairs of those levels have the same charges and lie at least 5% of the gap apart in some functional, and all three put 12 of these pairs in the same order. That leaves out any level that one of them doesn't settle, on which they may agree less. On whether a dopant can turn positive, negative, both or neither anywhere in the gap, they agree for 7 of the 7 whose stable charges all three give."]}, "run_times": {"this_property": ["Our DFT code, r²SCAN single point (5 atoms, 128 k-points): 5 s on 4 vCPUs (AMD EPYC).", "Our DFT code, HSE06 single point (5 atoms, 128 k-points): 11 s on 16 vCPUs (AMD EPYC).", "Our DFT code, r²SCAN single point with band energies (5 atoms, 250 k-points, bands at 4 k-points): 5 s on 4 vCPUs (AMD EPYC).", "Our DFT code, r²SCAN DFPT Γ-point phonons, permittivity and Born charges with their ground state (5 atoms, 250 k-points, further k-points of its own for the field's response): 31 s on 4 vCPUs (Intel Xeon).", "pydefect, finite-size charge corrections, 17 runs: 2 to 6 s each on 4 vCPUs, summing to 58 s.", "Its runs, timed or not, include those on the perfect crystal, and the semilocal search for the defect's structures."]}}